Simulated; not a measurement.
{"property": "core-level binding energies and their shifts (XPS)", "surface": "Ru(0001), with a quarter layer of O in hcp hollows (2×2)", "species": "SiMe3F (fluorotrimethylsilane), adsorbed whole. Its F is bonded to 1 Ru of the surface.", "structure_from": "r²SCAN+rVV10 in our DFT code relaxed it, after a search with a learned potential. It's the lowest structure found in which the adsorbate stays whole, and its reactions, which may lead lower, weren't searched for. In that functional it lies at -0.87 eV from the clean slab and the free adsorbate.", "series": ["Core levels after adsorption of trimethylsilyl compounds, Me3SiX, on Ru(0001), with a quarter layer of O in hcp hollows (2×2), changing the group X", "Core levels after adsorption of SiMe3F on the metals, nitrides and oxides that meet in selective deposition, changing the surface", "Core levels after adsorption of SiMe3F on Ru(0001), changing how the surface is ended"], "slab": "The slab was cut from the bulk crystal, with 4 atomic layers. The lowest 2 are held at the bulk's places. Here its cell has 64 Ru, 4 O, Si, 3 C, 9 H and F in all, on 1.01 nm², which makes 0.99 of the added species per nm².", "definition": "A binding energy is the energy that takes one electron out of that atom's core shell, with the other electrons relaxed and the nuclei held, as in the main line of an X-ray photoelectron spectrum (XPS). It counts from the Fermi level. For a shift from a gas, the clean face's work function is added. A shift is this line less the other, so that a positive one is a higher binding energy. Its initial-state part is the change in the depth of the shell's Kohn–Sham level without a hole, and its final-state part is the rest, which is negative where the hole is better screened. Satellites, multiplets and vibrations are left out.", "method": "Plane-wave PAW DFT in VASP 6.6.1, in r²SCAN, RPBE and PBEsol, all on that one structure, with a cutoff of 450 eV, real-space projectors, Gaussian smearing of 0.15 eV, a shifted 3×3 mesh, and the Coulomb kernel cut off across the vacuum. The PAW files are Ru, O, Si_GW, C, H and F. Each energy is the difference of two self-consistent total energies, with and without the hole (ΔSCF). The hole is spherical and has no spin, and the rest of the core is frozen. The runs have no spin. The electron goes to the Fermi level. Our own classical correction, for a charge and its mirror image with the calculated dipole, takes out the repulsion of the hole's periodic images. Charges are Bader's, from critic2, and count the hole's own. They're only a rough guide to a shift, since a hole makes its atom's basin swell, and the border between two atoms of one element moves easily. So a species' gain of Bader electrons overstates what the hole draws from the slab, most of all where its atom is bonded to the surface. A bond here is a distance within about 0.4 Å of the sum of two covalent radii.", "scale": "The calculation gives only differences, so each functional is made to match one measured line of each element, which no shift depends on: Si 2p3/2 at 107.1 eV in SiH4 gas (our estimate from the 107.3 eV that Ozaki et al., 2016 give for Si 2p, which we take for the doublet's centre); F 1s at 694.31 eV in HF gas (as given by Beach, 1985); C 1s at 290.84 eV in CH4 gas (as given by Wang and Chong, 2025); Ru 3d5/2 at 280 eV from the Fermi level in ruthenium (as given by the X-Ray Data Booklet).", "known_errors": "Our lab check was on faces of metals, clean and with atoms or small molecules. r²SCAN missed 19 measured shifts of the substrate's own top atoms by 0.07 eV on average, or 20% of their mean size (RPBE by 0.06 eV and PBEsol by 0.06 eV), and by 0.1 at most, and had the right sign in 15 of the 15 of 0.2 eV or more. It missed 34 binding energies by 0.20 eV on average, or 0.05% (RPBE by 0.26 eV and PBEsol by 0.27 eV), and by 0.7 at most. In a change of those from one species or surface to another it missed by 0.29 eV, or 23% of the changes' mean size. That met our own marks. It had no case like this one, with such a species on this sort of substrate, so these values' errors may be larger. On the molecules by which we chose the PAW files, r²SCAN's shifts differed on average from those of all-electron PySCF, whose whole core relaxes, by 0.18 eV for Si (7%; 6 molecules; 0.11 eV in the final-state part alone), 0.03 eV for F (3%; 8 molecules; 0.01 eV in the final-state part alone), 0.05 eV for C (1%; 10 molecules; 0.03 eV in the final-state part alone) and 0.34 eV for Ru (5%; 3 molecules; 0.07 eV in the final-state part alone). In tests on Al, Cu or Ru, a line moved by 0.02 eV on average and 0.07 at most with the holes twice as far apart, at the same coverage (6 holes, in PBEsol); by 0.01 eV on average and 0.02 at most with a finer k-mesh (6 holes, in PBEsol); by 0.04 eV on average and 0.14 at most with a cutoff of 600 eV and exact projectors (6 holes, in r²SCAN). At the top of a tall species the holes' distance moved one by 0.11 eV. No thicker slab of a metal was tested. No shift of a surface species from a free molecule was checked against measurements, and such a one also has the error of the face's vacuum level. The lines are for this coverage, and include the field of the species in the other cells. In three PBEsol tests outside metals, a quarter of the coverage moved a line by 0.14 to 0.37 eV, or 14 to 27% of the species' change to the vacuum level. A line also depends on its structure: bonds 0.02 Å shorter moved one molecule's Hf 4f by 0.22 eV.", "substrate": {"about": "Its own lines are of a hole in a supercell of 96 atoms of the bulk crystal, at the slab's calculated lattice. The scales' crystals have lattices of their own, so even a pure metal's line can differ a little from the one that sets its scale.", "binding_energy_eV": {"Ru 3d5/2": {"r²SCAN": 279.99, "RPBE": 280.0, "PBEsol": 279.99}}, "clean_face's_work_function_eV": {"r²SCAN": 5.21, "RPBE": 5.02, "PBEsol": 5.3}, "work_function_with_the_species_in_r²SCAN_eV": 4.22}, "lines": [{"line": "Si 2p3/2", "atom": "Si1", "which_is": "Si in SiMe3F, bonded to F and 3 C", "atoms_like_it_with_itself": 1, "bond_lengths_ang": {"F": [1.65], "C": [1.85, 1.85, 1.85]}, "height_over_the_clean_face's_outermost_heavy_atom_ang": 2.6, "doubt": "With a hole in every cell the work function is under 2 eV, so the species probably draws too many electrons. In one such test, putting the holes twice as far apart cut those by 30%, and the line by 0.11 eV.", "binding_energy_eV": {"r²SCAN": 101.63, "RPBE": 101.6, "PBEsol": 101.45}, "shifts": [{"from": "free SiMe3F's Si bonded to F and 3 C", "eV": {"r²SCAN": -0.21, "RPBE": -0.32, "PBEsol": -0.27}, "initial-state_part_in_r²SCAN_eV": 1.27, "final-state_part_in_r²SCAN_eV": -1.48}], "in_r²SCAN": {"bader_charge_without_and_with_the_hole_e": [2.9, 2.17], "species'_gain_of_bader_electrons_with_the_hole": 0.3, "correction_for_the_hole's_images_already_included_eV": -0.24}}, {"line": "F 1s", "atom": "F2", "which_is": "F in SiMe3F, bonded to Si, and to Ru of the surface", "atoms_like_it_with_itself": 1, "bond_lengths_ang": {"Si": [1.65], "surface Ru": [2.27]}, "height_over_the_clean_face's_outermost_heavy_atom_ang": 1.1, "binding_energy_eV": {"r²SCAN": 686.14, "RPBE": 686.04, "PBEsol": 686.01}, "shifts": [{"from": "free SiMe3F's F bonded to Si", "eV": {"r²SCAN": -0.51, "RPBE": -0.66, "PBEsol": -0.53}, "initial-state_part_in_r²SCAN_eV": 2.03, "final-state_part_in_r²SCAN_eV": -2.54}], "in_r²SCAN": {"bader_charge_without_and_with_the_hole_e": [-0.86, -0.09], "species'_gain_of_bader_electrons_with_the_hole": 0.18, "correction_for_the_hole's_images_already_included_eV": -0.12}}, {"line": "C 1s", "atom": "C3", "which_is": "C in SiMe3F, bonded to 3 H and Si", "atoms_like_it_with_itself": 3, "bond_lengths_ang": {"H": [1.09, 1.09, 1.09], "Si": [1.85]}, "height_over_the_clean_face's_outermost_heavy_atom_ang": 2.7, "doubt": "With a hole in every cell the work function is under 2 eV, so the species probably draws too many electrons. In one such test, putting the holes twice as far apart cut those by 30%, and the line by 0.11 eV.", "binding_energy_eV": {"r²SCAN": 284.36, "RPBE": 284.48, "PBEsol": 284.3}, "shifts": [{"from": "free SiMe3F's C bonded to 3 H and Si", "eV": {"r²SCAN": -0.56, "RPBE": -0.6, "PBEsol": -0.58}, "initial-state_part_in_r²SCAN_eV": 0.91, "final-state_part_in_r²SCAN_eV": -1.47}], "in_r²SCAN": {"bader_charge_without_and_with_the_hole_e": [-0.77, -1.44], "species'_gain_of_bader_electrons_with_the_hole": 0.19, "range_of_the_like_atoms'_initial-state_shifts_from_this_one_eV": [0.0, 0.07], "correction_for_the_hole's_images_already_included_eV": -0.29}}, {"line": "Ru 3d5/2", "atom": "Ru4", "which_is": "surface Ru bonded to 9 Ru, and to F of the species", "atoms_like_it_with_itself": 1, "bond_lengths_ang": {"Ru": "2.56 to 2.71", "species F": [2.27]}, "height_over_the_clean_face's_outermost_heavy_atom_ang": -1.2, "binding_energy_eV": {"r²SCAN": 279.64, "RPBE": 279.65, "PBEsol": 279.69}, "shifts": [{"from": "the substrate's own line", "eV": {"r²SCAN": -0.36, "RPBE": -0.35, "PBEsol": -0.3}, "initial-state_part_in_r²SCAN_eV": -0.31, "final-state_part_in_r²SCAN_eV": -0.05}], "in_r²SCAN": {"bader_charge_without_and_with_the_hole_e": [0.13, -0.15], "correction_for_the_hole's_images_already_included_eV": 0.0}}], "agreement_of_the_functionals": {"shifts_whose_sign_they_agree_on": 4, "shifts_whose_sign_they_disagree_on": 0, "their_mean_span": "0.09 eV, or 21% of the shifts' mean size"}, "clean_face's_top_atoms'_binding_energies_in_r²SCAN_eV": ["Ru bonded to O and 9 Ru, 1.1 Å deep: 280.10", "Ru bonded to 9 Ru, 1.2 Å deep: 279.49", "Ru bonded to 12 Ru, 3.2 Å deep: 280.20"], "structure": {"about": "In Å, with z along the outward normal. The atoms with lines are numbered, and the rest of the species and the slab's nearest atoms follow.", "cell_ang": [[10.788, 0.0, 0.0], [-5.394, 9.343, 0.0], [0.0, 0.0, 23.0]], "atoms": ["Si1 0.00 0.00 0.00", "F2 -0.02 -0.63 -1.53", "C3 1.56 0.98 0.13", "Ru4 -0.02 -0.52 -3.79", "H 2.43 0.37 -0.16", "H 1.72 1.33 1.15", "H 1.53 1.86 -0.53", "C -1.54 1.01 0.15", "H -1.50 1.89 -0.51", "H -2.42 0.42 -0.12", "H -1.67 1.37 1.18", "C -0.01 -1.50 1.08", "H -0.90 -2.11 0.89", "H 0.01 -1.23 2.14", "H 0.87 -2.12 0.88", "Ru -0.01 -2.11 -5.80", "Ru -1.39 0.27 -5.80", "Ru 1.36 0.27 -5.80", "O -0.01 2.58 -2.57", "Ru -1.29 -2.91 -3.71", "Ru -2.72 -0.43 -3.72", "Ru 1.26 -2.91 -3.72", "Ru -1.45 1.78 -3.72", "Ru 2.69 -0.43 -3.72", "Ru 1.42 1.78 -3.72", "O -2.70 -2.07 -2.58", "O 2.68 -2.07 -2.58"]}, "run_times": ["the ground state of a slab in VASP, in PBEsol and then RPBE and then r²SCAN (82 atoms): 1,730 s on 16 vCPUs (AMD EPYC).", "a core hole of a slab in VASP, in PBEsol and then RPBE and then r²SCAN, 4 runs (82 atoms): 1,473 to 2,169 s each on 16 vCPUs (AMD EPYC, Intel Xeon)."]}